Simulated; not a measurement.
{"formula": "KInCl4", "space_group": "Pnna", "property": "electric field gradients and quadrupole couplings", "method": {"name": "r²SCAN+rVV10", "program": "dft", "known_error": "In our tests on 74 crystals, 83 quadrupole couplings of various elements lay typically 10% from the measured ones, and within 25% four times in five, though small ones can be far off."}, "notes": ["The gradients are for atoms at rest. Vzz is the tensor's principal value of largest size. A coupling is the size of eQVzz/h, for the isotope's tabulated quadrupole moment Q (Stone, IAEA, INDC(NDS)-0833, 2021). A site's number counts its element's sites in the structure's order.", "Spin–orbit coupling is left out, which can move the gradients at and beside In. In our tests it moved some heavy elements' by next to nothing, and Bi's in Bi₂Se₃ by over half.", "The remaining notes are on the crystal's structure and ground state.", "The gap of a halide in r²SCAN+rVV10 is typically 25 to 35% too narrow, by our tests."], "values": {"sites": {"K": {"Vzz_1e21_V_per_m2": -0.32, "asymmetry": 0.8, "isotope": "39K", "quadrupole_coupling_size_MHz": 0.472, "highest_NQR_line_MHz": 0.259}, "In": {"Vzz_1e21_V_per_m2": -4.79, "asymmetry": 0.01, "isotope": "115In", "quadrupole_coupling_size_MHz": 89.4, "highest_NQR_line_MHz": 14.9}, "Cl1": {"Vzz_1e21_V_per_m2": 16.5, "asymmetry": 0.07, "Vzz_axis": "towards a neighbouring In", "isotope": "35Cl", "quadrupole_coupling_size_MHz": 32.5, "highest_NQR_line_MHz": 16.3}, "Cl2": {"Vzz_1e21_V_per_m2": 15.4, "asymmetry": 0.14, "Vzz_axis": "towards a neighbouring In", "isotope": "35Cl", "quadrupole_coupling_size_MHz": 30.5, "highest_NQR_line_MHz": 15.3}}}, "structure": {"cell": {"a": 7.542, "b": 9.7, "c": 9.697}, "sites": [["K", "4d", 0.1822, 0.25, 0.25], ["In", "4c", 0.25, 0, 0.686], ["Cl", "8e", 0.0067, 0.5449, 0.3201], ["Cl", "8e", 0.156, 0.691, 0.9499]], "relaxed_in": "r²SCAN+rVV10", "starting_structure": "a guess, made by putting other elements into another crystal's structure, and relaxing or resizing it with learned potentials"}, "ground_state": {"method": "r²SCAN+rVV10", "program": "dft", "energy_above_hull_meV_per_atom": 31, "magnetic_order": "none"}, "notes_on_the_results": {"notes": ["By Löwdin's projections, Cl1's p orbital along the axis of Vzz holds 1.65 electrons, and the two across it 1.93 each on average; Cl2's p orbital along the axis of Vzz holds 1.65 electrons, and the two across it 1.92 each on average. These counts move charge from anions to cations, so they compare only between sites with like neighbours, and to about 0.03 electron. In our tests such counts followed large changes of a gradient, but not always those of about 10%.", "The remaining notes are on the crystal's structure and ground state.", "Another structure of this formula, one built by analogy with a form of KTlCl₄, in space group I4_1/a, lies 11 meV per atom below the crystal."]}, "run_times": {"this_property": ["r²SCAN+rVV10 single point with electric field gradients (24 atoms, 54 k-points): 12 s on 16 vCPUs (Intel Xeon).", "r²SCAN+rVV10 single point (24 atoms, 54 k-points): 13 s on 16 vCPUs (AMD EPYC).", "Together these used 6.7 vCPU-minutes."]}}